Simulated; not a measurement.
{"property": "core-level binding energies and their shifts (XPS)", "surface": "bare Co(0001)", "species": "H (hydrogen atom), adsorbed whole. It is bonded to 3 Co of the surface, in a hollow with an atom of the next layer beneath it.", "structure_from": "r²SCAN+rVV10 in our DFT code relaxed it, after a search with a learned potential. It's the lowest structure found in which the adsorbate stays whole, and its reactions, which may lead lower, weren't searched for. In that functional it lies at -3.00 eV from the clean slab and the free adsorbate.", "series": ["Core levels after adsorption of single atoms on bare Co(0001), changing the element", "Core levels after adsorption of H on the close-packed faces of bare metals, changing the metal", "Core levels after adsorption of H on the metals, nitrides and oxides that meet in selective deposition, changing the surface"], "slab": "The slab was cut from the bulk crystal, with 4 atomic layers. The lowest 2 are held at the bulk's places. Here its cell has 64 Co and H in all, on 0.84 nm², which makes 1.19 of the added species per nm².", "definition": "A binding energy is the energy that takes one electron out of that atom's core shell, with the other electrons relaxed and the nuclei held, as in the main line of an X-ray photoelectron spectrum (XPS). It counts from the Fermi level. For a shift from a gas, the clean face's work function is added. A shift is this line less the other, so that a positive one is a higher binding energy. Its initial-state part is the change in the depth of the shell's Kohn–Sham level without a hole, and its final-state part is the rest, which is negative where the hole is better screened. Satellites, multiplets and vibrations are left out.", "method": "Plane-wave PAW DFT in VASP 6.6.1, in r²SCAN, RPBE and PBEsol, all on that one structure, with a cutoff of 450 eV, real-space projectors, Gaussian smearing of 0.15 eV, a shifted 3×3 mesh, and the Coulomb kernel cut off across the vacuum. The PAW files are Co and H. Each energy is the difference of two self-consistent total energies, with and without the hole (ΔSCF). The hole is spherical and has no spin, and the rest of the core is frozen. The runs are spin-polarised, with a free moment. The electron goes to the Fermi level. Our own classical correction, for a charge and its mirror image with the calculated dipole, takes out the repulsion of the hole's periodic images. Charges are Bader's, from critic2, and count the hole's own. They're only a rough guide to a shift, since a hole makes its atom's basin swell, and the border between two atoms of one element moves easily. So a species' gain of Bader electrons overstates what the hole draws from the slab, most of all where its atom is bonded to the surface. A bond here is a distance within about 0.4 Å of the sum of two covalent radii.", "scale": "The calculation gives only differences, so each functional is made to match one measured line of each element, which no shift depends on: Co 2p3/2 at 778.06 eV from the Fermi level in CoTe₂ (as given by Shelke et al., 2025).", "known_errors": "Our lab check was on faces of metals, clean and with atoms or small molecules. r²SCAN missed 19 measured shifts of the substrate's own top atoms by 0.07 eV on average, or 20% of their mean size (RPBE by 0.06 eV and PBEsol by 0.06 eV), and by 0.1 at most, and had the right sign in 15 of the 15 of 0.2 eV or more. It missed 34 binding energies by 0.20 eV on average, or 0.05% (RPBE by 0.26 eV and PBEsol by 0.27 eV), and by 0.7 at most. In a change of those from one species or surface to another it missed by 0.29 eV, or 23% of the changes' mean size. That met our own marks. The scale of Co is set in a metallic crystal, and carries over to other materials less well. On such scales r²SCAN's binding energies of gases were off from measurements by -0.1 to +0.1 eV for Sn, -1.2 to -0.3 eV for Ti, -1.1 to -0.3 eV for Cr, +0.3 to +0.4 eV for Fe and +0.2 to +0.9 eV for Co (at most 0.3%), and no other element was tested. A distance between such a line and another element's has that error too, and shifts between like compounds should be surer. On the molecules by which we chose the PAW files, r²SCAN's shifts differed on average from those of all-electron PySCF, whose whole core relaxes, by 0.04 eV for Co (5%; 2 molecules; 0.17 eV in the final-state part alone). In tests on Al, Cu or Ru, a line moved by 0.02 eV on average and 0.07 at most with the holes twice as far apart, at the same coverage (6 holes, in PBEsol); by 0.01 eV on average and 0.02 at most with a finer k-mesh (6 holes, in PBEsol); by 0.04 eV on average and 0.14 at most with a cutoff of 600 eV and exact projectors (6 holes, in r²SCAN). At the top of a tall species the holes' distance moved one by 0.11 eV. No thicker slab of a metal was tested. No shift of a surface species from a free molecule was checked against measurements, and such a one also has the error of the face's vacuum level. The lines are for this coverage, and include the field of the species in the other cells. In three PBEsol tests outside metals, a quarter of the coverage moved a line by 0.14 to 0.37 eV, or 14 to 27% of the species' change to the vacuum level. A line also depends on its structure: bonds 0.02 Å shorter moved one molecule's Hf 4f by 0.22 eV.", "substrate": {"about": "Its own lines are of a hole in a supercell of 36 atoms of the bulk crystal, at the slab's calculated lattice. The scales' crystals have lattices of their own, so even a pure metal's line can differ a little from the one that sets its scale.", "binding_energy_eV": {"Co 2p3/2": {"r²SCAN": 778.42, "RPBE": 778.29, "PBEsol": 778.35}}, "clean_face's_work_function_eV": {"r²SCAN": 5.01, "RPBE": 4.78, "PBEsol": 5.1}, "work_function_with_the_species_in_r²SCAN_eV": 5.02}, "lines": [{"line": "Co 2p3/2", "atom": "Co1", "which_is": "surface Co bonded to H and 9 Co", "atoms_like_it_with_itself": 3, "bond_lengths_ang": {"H": [1.75], "Co": "2.41 to 2.48"}, "height_over_the_clean_face's_outermost_heavy_atom_ang": 0.0, "doubt": "The atom has a moment, so its measured line is split by the hole's spin, and this is only about the mean of those parts.", "binding_energy_eV": {"r²SCAN": 778.34, "RPBE": 778.15, "PBEsol": 778.19}, "shifts": [{"from": "the substrate's own line", "eV": {"r²SCAN": -0.08, "RPBE": -0.14, "PBEsol": -0.16}, "initial-state_part_in_r²SCAN_eV": -0.1, "final-state_part_in_r²SCAN_eV": 0.02}], "in_r²SCAN": {"bader_charge_without_and_with_the_hole_e": [0.07, -0.05], "moment_without_and_with_the_hole_muB": [1.81, 0.47], "correction_for_the_hole's_images_already_included_eV": 0.0}}], "agreement_of_the_functionals": {"shifts_whose_sign_they_agree_on": 0, "shifts_whose_sign_they_disagree_on": 0, "other_shifts_within_0.1_eV_of_zero_in_one_or_more": 1, "their_mean_span": "0.09 eV, where the shifts are nearly zero"}, "clean_face's_top_atoms'_binding_energies_in_r²SCAN_eV": ["Co bonded to 9 Co, 0.0 Å deep: 778.28", "Co bonded to 12 Co, 1.9 Å deep: 778.47"], "structure": {"about": "In Å, with z along the outward normal. The atoms with lines are numbered, and the rest of the species and the slab's nearest atoms follow.", "cell_ang": [[9.853, 0.0, 0.0], [-4.927, 8.533, 0.0], [0.0, 0.0, 18.0]], "atoms": ["Co1 0.00 0.00 0.00", "H 1.24 0.71 1.01", "Co 0.00 -1.41 -1.96", "Co -1.23 0.72 -1.96", "Co 1.23 0.72 -1.96", "Co -1.22 -2.13 -0.04", "Co -2.45 0.00 -0.04", "Co 1.24 2.14 0.00", "Co -1.24 2.14 -0.04", "Co 2.48 0.00 0.01", "Co 1.24 -2.14 -0.04", "Co 2.46 -1.41 -1.96", "Co 0.00 2.85 -1.96", "Co -2.47 -1.42 -1.97"]}, "run_times": ["the ground state of a slab in VASP, in PBEsol and then RPBE and then r²SCAN (65 atoms): 3,310 s on 16 vCPUs (AMD EPYC).", "a core hole of a slab in VASP, in PBEsol and then RPBE and then r²SCAN (65 atoms): 4,819 s on 16 vCPUs (AMD EPYC)."]}